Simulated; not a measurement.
{"formula": "Mg2Zr", "space_group": "I4/mmm", "property": "electric field gradients and quadrupole couplings", "method": {"name": "r²SCAN", "program": "dft", "known_error": "In our tests on 74 crystals, none a known magnet or with a U, 83 quadrupole couplings lay typically 10% from the measured ones, but small ones can be far off, and in four salts with nearly degenerate d orbitals Fe's Mössbauer splittings were mostly 1.6 to 3 times too large."}, "notes": ["The gradients are for atoms at rest. Vzz is the tensor's principal value of largest size. A coupling is the size of eQVzz/h, for the isotope's tabulated quadrupole moment Q (Stone, IAEA, INDC(NDS)-0833, 2021).", "The remaining notes are on the crystal's structure and ground state.", "r²SCAN can give a metal moments that are too large, or that the real one lacks, and can choose the wrong order."], "caution": "Some of these results are doubtful; see the notes after them.", "structure": {"cell": {"a": 3.187, "c": 13.158}, "sites": [["Mg", "4e", 0, 0, 0.3319], ["Zr", "2a", 0, 0, 0]], "relaxed_in": "r²SCAN", "starting_structure": "a calculated one from the Alexandria database"}, "values": {"sites": {"Mg": {"Vzz_1e21_V_per_m2": -0.1, "asymmetry": 0.22, "Vzz_axis": "along c", "isotope": "25Mg", "quadrupole_coupling_size_MHz": 0.469, "highest_NQR_line_MHz": 0.139}, "Zr": {"Vzz_1e21_V_per_m2": 2.91, "asymmetry": 0.52, "isotope": "91Zr", "quadrupole_coupling_size_MHz": 12.4, "highest_NQR_line_MHz": 3.55}}}, "ground_state": {"method": "r²SCAN", "program": "dft", "energy_above_hull_meV_per_atom": 12, "magnetic_order": "antiferromagnetic"}, "notes_on_the_results": {"notes": ["At Mg, a coarser mesh of k-points changes the gradient by 41%.", "At Zr, a coarser mesh of k-points may change the gradient by up to a quarter, or by 0.04 × 10²¹ V/m² where it is small.", "The gradients are those of the magnetic state, whose order, uneven filling of the orbitals or slight distortion can give a site a gradient or an asymmetry that the structure's symmetry forbids. Where it makes a site's atoms differ, the largest is given. Vzz runs from −0.097 to −0.045 at Mg. An NQR line leaves out the hyperfine field of that order, which would split it.", "The remaining notes are on the crystal's structure and ground state.", "In its magnetic order, a distortion strains the crystal by up to 0.5% and shifts atoms by up to 0.03 Å, which is averaged out in the structure that is given."]}, "run_times": {"this_property": ["r²SCAN single point with electric field gradients, 2 runs (12 atoms, spin-polarised): 31 s (400 k-points) and 68 s (735 k-points) on 16 vCPUs (AMD EPYC)."]}}